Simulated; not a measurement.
{"material": "GaN with Mg on 16.7% of the cation sites and Zr on 16.7% of the cation sites, as a (0001) film at -2% biaxial strain", "wanted": "its permittivity, stiffness and piezoelectric constants", "series": ["GaN with 8 Mg on cation sites and 8 X on cation sites, in a cell of 48 formula units, as a film at -2% strain: the element X changes", "GaN with n Mg on cation sites and n Zr on cation sites, in a cell of 48 formula units, as a film at -2% strain: the number n changes", "GaN with 8 Mg on cation sites and 8 Zr on cation sites, in a cell of 48 formula units, as a film: the strain changes", "GaN with 8 X on cation sites and 8 Zr on cation sites, in a cell of 48 formula units, as a film at -2% strain: the element X changes"], "method": "Plane-wave PAW DFT in our DFT code, at 0 K, in a neutral periodic cell of 48 formula units, Ga32Mg8Zr8N48, with a smooth cutoff centred at 570 eV (510 in HSE06). Structures were searched with the learned potential PET-MAD, and relaxed on the forces of r²SCAN+rVV10. The cations are in one fixed quasi-random arrangement. The film is a bulk cell with no surfaces, whose plane is held at this strain from the same composition's stress-free wurtzite phase (positive is tensile). Its height is free. Values in r²SCAN, PBEsol and LDA are each relaxed again in that functional, on its own lattice. Gaps are between the last filled and the first empty level on four k-points that include Γ, after a search for lower electronic states, and HSE06's are on the r²SCAN+rVV10 structures. Optical permittivities and Born charges are by perturbation theory, on k-points that our DFT code refines. The ions' harmonic response, the stiffness and the Berry phases are by finite differences on a shifted 2×2×2 k-mesh.", "definitions": "Permittivities are relative and at fixed strain, stiffnesses are at fixed field, and piezoelectric constants are the proper ones. All are those of one domain, with no part from moving walls, hopping defects or a change of phase. Axis 3 is c, from a cation to the anion that it bonds along c, and the tensors are averaged about it. d33f = e33/C33 and e31f = e31 − e33·C13/C33 are a clamped film's, kt² = e33²/(e33² + ε₀·ε33·C33), and the sound speed is the longitudinal one at open circuit. Stiffnesses are the slopes of the stress in the strained state, and C13 is that of σ3. The effective polar frequency is that at which one vibration with all the Born charges' strength would give the ions' part of the permittivity. The shifts are means along axis 3, for a field or a strain along it, and linearity is tested only there. Coordinations are Hoppe's effective ones.", "known_errors": ["Mean errors of r²SCAN+rVV10 against measurements at room temperature, with marks that were set beforehand: undoped wurtzites' stiffness, 5% on 15 values (mark 10%); undoped wurtzites' piezoelectric constants, 17% on 6 values (mark 20%); undoped wurtzites' static permittivity, 8% on 5 values (mark 15%); d33 in wurtzite alloys other than AlScN, 57% on 4 values (mark 30%), which misses; their gain in d33, 37% on 6 changes with doping (mark 50%); wurtzites' optical permittivity, 12% on 11 values (mark 10%) and 37% on 5 changes with doping (mark 50%), which misses.", "For GaN alone, the sizes were off by these amounts: static permittivity +0 to +1% (2 values); stiffness −2 to +5% (5 values); optical permittivity +1% (1 value).", "Most alloys' measured values are films' or resonators', and laboratories differ by up to about half, so that error may not all be the method's. Strained films, GaN's piezoelectric constants and hosts other than AlN, GaN and ZnO weren't checked against measurements.", "Against denser k-meshes, in three alloys, the semilocal permittivities, stiffnesses and e33 moved by 0.2% at most, and the shears' e by under 2%.", "In 8 polar cells VASP, along our DFT code's patterns of shifts, differed on average by 12.6% in the ions' part of ε33, 1.2% in e33 and 0.3% in C33.", "In 12 nitride alloys, the standard deviation between two or three quasi-random arrangements was 0 to 8% in e33, 1 to 12% in d33f and 0 to 5% in ε33."], "phases": {"wurtzite": {"static_permittivity_33": {"r²SCAN+rVV10": 12.44, "r²SCAN": 12.44, "PBEsol": 13.14, "LDA": 12.93}, "static_permittivity_11": {"r²SCAN+rVV10": 10.4, "r²SCAN": 10.43, "PBEsol": 11.06, "LDA": 10.78}, "optical_permittivity_33": {"r²SCAN+rVV10": 5.91, "r²SCAN": 5.89, "PBEsol": 6.48, "LDA": 6.36}, "optical_permittivity_11": {"r²SCAN+rVV10": 5.69, "r²SCAN": 5.66, "PBEsol": 6.22, "LDA": 6.12}, "e33_C_per_m2": {"r²SCAN+rVV10": 1.26, "r²SCAN": 1.15, "PBEsol": 1.19, "LDA": 1.37}, "e31_C_per_m2": {"r²SCAN+rVV10": -0.64, "r²SCAN": -0.62, "PBEsol": -0.64, "LDA": -0.65}, "e15_C_per_m2": {"r²SCAN+rVV10": -0.43, "r²SCAN": -0.4, "PBEsol": -0.42, "LDA": -0.45}, "d33f_pm_per_V": {"r²SCAN+rVV10": 4.35, "r²SCAN": 3.97, "PBEsol": 4.35, "LDA": 4.78}, "e31f_C_per_m2": {"r²SCAN+rVV10": -1.16, "r²SCAN": -1.08, "PBEsol": -1.13, "LDA": -1.24}, "thickness_coupling_kt2_percent": {"r²SCAN+rVV10": 4.7, "r²SCAN": 4.0, "PBEsol": 4.3, "LDA": 5.4}, "C33_GPa": {"r²SCAN+rVV10": 290, "r²SCAN": 289, "PBEsol": 274, "LDA": 287}, "C11_GPa": {"r²SCAN+rVV10": 300, "r²SCAN": 299, "PBEsol": 283, "LDA": 298}, "C12_GPa": {"r²SCAN+rVV10": 150, "r²SCAN": 146, "PBEsol": 142, "LDA": 152}, "C13_GPa": {"r²SCAN+rVV10": 118, "r²SCAN": 115, "PBEsol": 113, "LDA": 122}, "C44_GPa": {"r²SCAN+rVV10": 68, "r²SCAN": 69, "PBEsol": 63, "LDA": 66}, "sound_speed_along_c_km_per_s": {"r²SCAN+rVV10": 7.4, "r²SCAN": 7.38, "PBEsol": 7.19, "LDA": 7.3}, "gap_eV": {"r²SCAN+rVV10": 2.16, "r²SCAN": 2.17, "PBEsol": 1.7, "LDA": 1.84, "HSE06": 2.96}, "lattice_constants_A": {"r²SCAN+rVV10": [3.221, 5.3], "r²SCAN": [3.227, 5.313], "PBEsol": [3.224, 5.31], "LDA": [3.195, 5.261]}, "what_explains_them_in_r²SCAN+rVV10": {"c_over_a": 1.646, "mean_u": 0.3763, "least_and_most_buckling_of_a_column_A": [0.51, 0.73], "volume_per_cation_site_A3": 23.81, "density_g_per_cm3": 5.561, "by_element": {"Ga": {"coordination": 3.9, "bond_A": 1.941, "bader_charge_e": 1.65, "born_charge_11_33_e": [2.67, 2.79], "shift_against_N_pm_per_MV_per_cm": 0.26, "shift_against_N_pm_per_percent_of_strain": 0.71}, "Mg": {"coordination": 4.0, "bond_A": 2.043, "bader_charge_e": 1.69, "born_charge_11_33_e": [1.88, 2.02], "shift_against_N_pm_per_MV_per_cm": 0.25, "shift_against_N_pm_per_percent_of_strain": 1.06}, "Zr": {"coordination": 3.9, "bond_A": 2.05, "bader_charge_e": 2.28, "born_charge_11_33_e": [3.9, 4.13], "shift_against_N_pm_per_MV_per_cm": 0.41, "shift_against_N_pm_per_percent_of_strain": 2.31}, "N": {"coordination": 3.9, "bond_A": 1.972, "bader_charge_e": -1.76, "born_charge_11_33_e": [-2.74, -2.89]}}, "mean_stress_in_the_plane_GPa": -6.7, "effective_polar_frequency_11_33_per_cm": [545, 486], "ions'_part_of_the_permittivity_33": {"linear": 6.53, "between fields of ±1 MV/cm": 6.53}, "with_the_ions_clamped": {"e33_C_per_m2": -0.9, "C33_GPa": 409}, "ions'_part_of_e33_C_per_m2": {"linear": 2.16, "between strains of ±0.5%": 2.16}}}}, "changes": {"from": "GaN with Mg on 16.7% of the cation sites and Zr on 16.7% of the cation sites, as a (0001) film at 0% biaxial strain", "the wurtzite phase's static permittivity along c": {"r²SCAN+rVV10": -1.07, "r²SCAN": -1.03, "PBEsol": -1.16, "LDA": -1.18, "methods_agree_on_the_sign": "yes"}, "the wurtzite phase's e33, in C/m²": {"r²SCAN+rVV10": -0.57, "r²SCAN": -0.56, "PBEsol": -0.6, "LDA": -0.6, "methods_agree_on_the_sign": "yes"}, "the wurtzite phase's d33 with its plane clamped, in pm/V": {"r²SCAN+rVV10": -3.13, "r²SCAN": -3.0, "PBEsol": -3.46, "LDA": -3.41, "methods_agree_on_the_sign": "yes"}, "the wurtzite phase's thickness coupling kt², in %": {"r²SCAN+rVV10": -5.6, "r²SCAN": -5.1, "PBEsol": -5.7, "LDA": -6.0, "methods_agree_on_the_sign": "yes"}, "the wurtzite phase's C33, in GPa": {"r²SCAN+rVV10": 45, "r²SCAN": 44, "PBEsol": 44, "LDA": 46, "methods_agree_on_the_sign": "yes"}}, "r²SCAN+rVV10_structure_of_the_wurtzite_phase": {"cell_A": [[9.663, 0.0, 0.0], [0.0, 11.158, 0.0], [0.0, 0.0, 10.601]], "fractional_positions": {"Ga": "0.9934 0.0071 0.9960; 0.1683 0.2419 0.0002; 0.0036 0.1621 0.2483; 0.9954 0.0059 0.5014; 0.1631 0.2477 0.5028; 0.0004 0.1682 0.7483; 0.1683 0.4102 0.7470; 0.9959 0.6713 0.2590; 0.1635 0.9293 0.2512; 0.9981 0.4968 0.5127; 0.9912 0.6668 0.7462; 0.1673 0.9292 0.7494; 0.3289 0.1660 0.2552; 0.5027 0.4061 0.2534; 0.5052 0.2437 0.5047; 0.3362 0.4952 0.0020; 0.5047 0.7549 0.9884; 0.5025 0.9272 0.2544; 0.5105 0.7588 0.5095; 0.4977 0.9158 0.7489; 0.8312 0.2401 0.9925; 0.6676 0.1572 0.2552; 0.6685 0.9976 0.5020; 0.8334 0.2442 0.5059; 0.6663 0.1622 0.7424; 0.8272 0.4118 0.7457; 0.6601 0.5016 0.9906; 0.8345 0.9232 0.2526; 0.6723 0.5001 0.5115; 0.8317 0.7556 0.5069; 0.6677 0.6682 0.7504; 0.8352 0.9212 0.7525", "Mg": "0.1679 0.4079 0.2513; 0.3377 0.0014 0.9996; 0.3380 0.0068 0.4959; 0.3337 0.1617 0.7418; 0.5018 0.4140 0.7471; 0.3386 0.6656 0.7602; 0.6690 0.9937 0.9948; 0.8256 0.7577 0.9953", "Zr": "0.9974 0.4936 0.9920; 0.1546 0.7622 0.9883; 0.1677 0.7597 0.5118; 0.5020 0.2464 0.9968; 0.3326 0.6701 0.2334; 0.3361 0.4935 0.4991; 0.8348 0.4078 0.2551; 0.6698 0.6702 0.2501", "N": "0.9974 0.0013 0.1847; 0.1641 0.2407 0.1834; 0.9973 0.1685 0.4340; 0.1551 0.4161 0.4435; 0.9986 0.0043 0.6841; 0.1575 0.2513 0.6840; 0.0003 0.1722 0.9344; 0.1759 0.4109 0.9361; 0.9979 0.5083 0.1893; 0.1521 0.7592 0.1907; 0.9952 0.6631 0.4446; 0.1551 0.9232 0.4333; 0.9975 0.4983 0.6977; 0.1582 0.7542 0.7061; 0.9902 0.6619 0.9293; 0.1589 0.9318 0.9328; 0.3338 0.0003 0.1985; 0.5033 0.2436 0.1972; 0.3327 0.1825 0.4363; 0.5189 0.4123 0.4360; 0.3333 0.9879 0.6842; 0.5090 0.2453 0.6828; 0.3297 0.1714 0.9368; 0.4976 0.4222 0.9415; 0.3433 0.4922 0.1916; 0.5048 0.7624 0.1805; 0.3417 0.6732 0.4331; 0.5108 0.9132 0.4353; 0.3245 0.4981 0.6861; 0.5075 0.7493 0.6872; 0.3322 0.6642 0.9645; 0.4991 0.9101 0.9298; 0.6688 0.9988 0.1922; 0.8330 0.2388 0.1813; 0.6714 0.1639 0.4383; 0.8350 0.4145 0.4498; 0.6690 0.9968 0.6849; 0.8340 0.2480 0.6875; 0.6732 0.1650 0.9263; 0.8199 0.4083 0.9355; 0.6638 0.4941 0.1824; 0.8405 0.7564 0.1940; 0.6710 0.6652 0.4452; 0.8358 0.9170 0.4388; 0.6745 0.5053 0.6897; 0.8327 0.7536 0.6887; 0.6611 0.6623 0.9368; 0.8441 0.9215 0.9307"}}, "run_times": ["one phase's search with PET-MAD, and its r²SCAN+rVV10 relaxations in our DFT code, 2 runs (96 atoms): 155 to 225 s each on 8 vCPUs (AMD EPYC).", "one phase's r²SCAN+rVV10 relaxations in our DFT code as a clamped film, with starts and steps from PET-MAD (96 atoms): 124 s on 8 vCPUs (AMD EPYC).", "r²SCAN+rVV10 relaxations and responses to fields and strains, for 1 phase, in our DFT code (96 atoms): 126 s on one H100.", "the phases relaxed again in r²SCAN, in our DFT code, with steps from PET-MAD (96 atoms): 126 s on 8 vCPUs (Intel Xeon).", "r²SCAN relaxations and responses to fields and strains, for 1 phase, in our DFT code (96 atoms): 84 s on one H100.", "the phases relaxed again in PBEsol, in our DFT code, with steps from PET-MAD (96 atoms): 131 s on 8 vCPUs (Intel Xeon).", "PBEsol relaxations and responses to fields and strains, for 1 phase, in our DFT code (96 atoms): 77 s on one H100.", "the phases relaxed again in LDA, in our DFT code, with steps from PET-MAD (96 atoms): 102 s on 8 vCPUs (Intel Xeon).", "LDA relaxations and responses to fields and strains, for 1 phase, in our DFT code (96 atoms): 66 s on one H100.", "HSE06 single points in our DFT code, with a search for lower electronic states (96 atoms): 12 s on one H100."]}